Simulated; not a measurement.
{"formula": "HfCoGe", "space_group": "Pnma", "property": "surface energy and work function", "of": {"face": "(1 0 1)", "termination": "Ge, with 2 Hf at 0.15 Å beneath it as cut"}, "method": {"name": "r²SCAN on a slab", "program": "dft", "known_error": "In our r²SCAN tests on four faces of Fe and Ni, work functions were 0.25 to 1.0 eV too low, and Fe's mean surface energy matched measurement; other magnets' are untested."}, "notes": ["The slab was started in the crystal's magnetic order, and no other was tried at the face.", "The surface stress is rough: in our test on one face of a metal, it went from 0.8 to 1.9 N/m with the mesh and the thickness.", "The moments are sizes, for each element's outermost atoms, however deep those lie. Each is within a sphere whose radius is about 0.4 of its atom's shortest bond, so a change in that bond at the face changes the value by that alone.", "The cut breaks 15.8 Hf–Co (2.93 to 3.14 Å), 15.8 Hf–Ge (2.76 to 2.81 Å), 15.8 Hf–Hf (3.29 to 3.48 Å) and 5.3 Co–Ge (2.46 Å) bonds per nm², for the two new faces together.", "The slab is bare and stoichiometric. A learned potential (PET-OMat) chose its cut and starting positions, from which r²SCAN relaxed it. A reconstruction may have been missed, and no other thickness was tried.", "The values leave out spin–orbit coupling.", "The remaining notes are on the crystal's structure and ground state.", "r²SCAN can give a metal moments that are too large, or that the real one lacks, and can choose the wrong order."], "caution": "Some of these results are doubtful; see the notes after them.", "values": {"surface_energy_J_per_m2": 1.91, "work_function_eV": 3.74, "tensile_surface_stress_averaged_over_directions_N_per_m": 0.9, "outer_atoms_move_out_from_slab_middle_A": {"Ge": 0.01}, "moment_within_spheres_of_topmost_atoms_μB": {"Co": 0.65}, "their_moment_within_spheres_in_the_crystal_μB": {"Co": 1.01}}, "structure": {"cell": {"a": 6.437, "b": 3.98, "c": 7.08}, "sites": [["Hf", "4c", 0.0019, 0.25, 0.2016], ["Co", "4c", 0.1523, 0.25, 0.5645], ["Ge", "4c", 0.2766, 0.25, 0.8935]], "relaxed_in": "r²SCAN", "starting_structure": "a calculated one from the Materials Project", "slab": {"atoms": 36, "thickness_A": 14.3, "surface_cell": {"a": 3.98, "b": 9.57, "gamma": 90.0}}}, "ground_state": {"method": "r²SCAN", "program": "dft", "energy_above_hull_meV_per_atom": 0, "magnetic_order": "ferromagnetic"}, "notes_on_the_results": {"notes": ["Those differ slightly, which adds to the error of any difference between the runs, and can by itself fail a check.", "The remaining notes are on the crystal's structure and ground state.", "Learned potentials relaxed some other structures of this formula and put them higher, and DFT didn't calculate them, so one may still be lower."]}, "run_times": {"this_property": ["The learned potential PET-OMat, first guess at the structure, which DFT may not use (12 atoms): 9 s on 4 vCPUs (AMD EPYC).", "The learned potential PET-OMat, screening and relaxations of candidate slabs, 3 runs (at most 96 atoms): from 58 s (1 face) to 2.8 min (13 faces) on 16 vCPUs, summing to 5.0 min.", "r²SCAN relaxation in a fixed cell, 2 runs (spin-polarised, cell with vacuum, 5 steps): 2.7 min (36 atoms, 40 k-points) and 4.3 min (24 atoms, 60 k-points) on 16 vCPUs.", "r²SCAN single point, 5 runs (spin-polarised): from 1.7 min (12 atoms, 1,232 k-points) to 3.1 min (24 atoms, 112 k-points, cell with vacuum) on 16 vCPUs (Intel Xeon), summing to 12 min.", "r²SCAN single point (12 atoms, 1,176 k-points, spin-polarised): 54 s on 16 vCPUs (AMD EPYC).", "r²SCAN relaxation in a fixed cell (24 atoms, 60 k-points, spin-polarised, cell with vacuum, 11 steps): 60 min on 16 vCPUs (Intel Xeon).", "Together these used 23 vCPU-hours.", "These runs were for 3 cuts of its faces together."]}}